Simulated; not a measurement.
{"formula": "Ta2FePt", "space_group": "P4/mmm", "property": "altermagnetism and spin splitting", "method": {"name": "r²SCAN", "program": "dft", "known_error": "Its classing of a given order agreed with a second analysis for all 137 antiferromagnets in our tests, so it is as sure as the calculated order and structure."}, "notes": ["In the calculated order, spins are opposed in all of the Fe–Fe pairs at 2.87 Å and in none at 4.06 Å. The real crystal's pattern can be another.", "The values leave out spin–orbit coupling.", "The remaining notes are on the crystal's structure and ground state.", "r²SCAN puts the magnetic metals Cr, Fe and Co too low in energy beside many of their compounds, so one that has been made can seem unstable, most of all where that element is among its competing phases.", "r²SCAN can give a metal moments that are too large, or that the real one lacks, and can choose the wrong order."], "structure": {"cell": {"a": 2.868, "c": 7.431}, "sites": [["Ta", "2g", 0, 0, 0.2256], ["Fe", "1c", 0.5, 0.5, 0], ["Pt", "1d", 0.5, 0.5, 0.5]], "relaxed_in": "r²SCAN", "starting_structure": "a calculated one from the Alexandria database"}, "values": {"is_altermagnet": false, "largest_spin_moment_within_a_sphere_μB": 1.63}, "ground_state": {"method": "r²SCAN", "program": "dft", "energy_above_hull_meV_per_atom": 111, "magnetic_order": "antiferromagnetic"}, "notes_on_the_results": {"notes": ["It isn't an altermagnet, since a translation takes one spin's atoms to the other's, which makes the two spins' bands the same at every k-point. None of the orders that were searched is one."]}}